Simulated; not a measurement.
{"formula": "Cu2MgSiSeS3", "space_group": "Cm", "property": "dielectric response", "method": {"name": "r²SCAN perturbation theory, at 0 K", "program": "dft"}, "notes": ["Our six compounds of Cu had electronic permittivities 15 to 38% too high.", "The indices and the reflectance, at normal incidence, hold well below the gap and above the vibrations, and the polarisability is by Clausius and Mossotti's relation. A single permittivity is a mean over directions, and the single index and the reflectance follow from the mean electronic permittivity. The principal indices are listed lowest first, and the birefringence is their spread.", "Tensors have x along a and y in the plane of a and b, and a Born tensor is that of the atom at its site's listed position, with a row for each direction of the field. An element's sites are numbered in the structure's order.", "The listed frequencies are harmonic, at Γ and transverse, with each degenerate set given once. Stability away from Γ wasn't calculated.", "The static permittivity is for a cell that keeps its shape, so it leaves out any part from a piezoelectric strain.", "The remaining notes are on the crystal's structure and ground state.", "r²SCAN puts Cu's and Ag's filled d levels too high, so such a compound's gap is typically 0.6 to 1.1 eV too narrow, and can close."], "caution": "Some of these results are doubtful; see the notes after them.", "structure": {"cell": {"a": 7.73, "b": 7.718, "c": 6.441, "beta": 126.28}, "sites": [["Cu", "4b", 0, 0.236, 0], ["Mg", "2a", 0.4921, 0, 0.4727], ["Si", "2a", 0.9837, 0, 0.4826], ["Se", "2a", 0.3494, 0, 0.746], ["S", "2a", 0.8867, 0, 0.7336], ["S", "4b", 0.3639, 0.2769, 0.234]], "relaxed_in": "r²SCAN", "starting_structure": "a calculated one from the Open Quantum Materials Database"}, "values": {"static_permittivity": 8.5, "electronic_permittivity": 6.32, "ionic_permittivity": 2.18, "refractive_index": 2.51, "principal_refractive_indices": [2.471, 2.489, 2.581], "birefringence": 0.11, "reflectance_below_the_gap": 0.186, "electronic_polarisability_Å3_per_formula_unit": 23.6, "static_permittivity_tensor": [[8.55, 0, 0.02], [0, 8.41, 0], [0.02, 0, 8.55]], "electronic_permittivity_tensor": [[6.21, 0, 0.08], [0, 6.11, 0], [0.08, 0, 6.65]], "born_charges_e": [{"site": "Cu", "mean": 0.67, "tensor": [[0.65, 0.08, 0.02], [-0.11, 0.75, -0.08], [0.02, -0.12, 0.61]]}, {"site": "Mg", "mean": 2.19, "tensor": [[2.36, 0, -0.03], [0, 2.37, 0], [0.01, 0, 1.83]]}, {"site": "Si", "mean": 2.91, "tensor": [[2.64, 0, 0.02], [0, 2.64, 0], [-0.03, 0, 3.46]]}, {"site": "Se", "mean": -1.47, "tensor": [[-1.92, 0, -0.2], [0, -1.01, 0], [-0.43, 0, -1.48]]}, {"site": "S1", "mean": -1.65, "tensor": [[-2.2, 0, 0.26], [0, -1.07, 0], [0.48, 0, -1.67]]}, {"site": "S2", "mean": -1.66, "tensor": [[-1.09, -0.03, -0.04], [0.01, -2.21, -0.25], [-0.04, -0.55, -1.68]]}], "infrared_active_frequencies_cm-1": [77, 82, 89, 110, 114, 142, 162, 185, 204, 237, 251, 274, 276, 305, 306, 326, 332, 358, 445, 477, 494], "permittivity_that_each_adds": [0.07, 0.0, 0.04, 0.0, 0.0, 0.01, 0.16, 0.13, 0.04, 0.02, 0.23, 0.04, 0.06, 0.02, 0.19, 0.28, 0.02, 0.13, 0.22, 0.21, 0.29], "other_optical_frequencies_cm-1": [], "highest_polar_longitudinal_frequency_cm-1": 527}, "ground_state": {"method": "r²SCAN", "program": "dft", "energy_above_hull_meV_per_atom": 15, "magnetic_order": "none"}, "notes_on_the_results": {"notes": ["The k-mesh may be coarse for the vibrations. It wasn't refined further, since a small error in their forces would change the static permittivity by under 4%.", "Of the 2.18 that the ions add to the mean permittivity, 0.29 comes from the vibration at 494 cm⁻¹ (kinetic energy 63% Si and 37% S), 0.28 from that at 326 cm⁻¹ (57% Mg and 41% S) and 0.23 from that at 251 cm⁻¹ (39% S, 36% Mg and 23% Se). The lowest vibration that adds 0.1 or more is at 162 cm⁻¹ (27% Se, 25% Cu, 20% Mg, 16% S and 12% Si), and adds 0.16. The polar vibrations' mean frequency, weighted by what each adds and taken over inverse squares, is 258 cm⁻¹. That leaves out those under 89 cm⁻¹, which together add only 0.07.", "The lowest optical vibration's kinetic energy is 44% Cu, 28% Se, 13% S and 13% Mg, and the highest one's 63% Si and 37% S."], "on_the_method": {"known_error": "In our tests against measurements, in r²SCAN, electronic permittivities over 5, in transition metals' compounds, were typically 16% too high (12 crystals), and static ones under 20 in those compounds were 13% off (10, mostly measured at room temperature)."}}, "run_times": {"this_property": ["r²SCAN DFPT Γ-point phonons, permittivity and Born charges with their ground state (8 atoms, 100 k-points, 100-point k-mesh for the density and further k-points of its own for the field's response): 38 s on 16 vCPUs (AMD EPYC)."]}}